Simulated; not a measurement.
{"formula": "BaMgTe2O7", "space_group": "Ama2", "property": "quasiparticle band gap", "method": {"name": "G₀W₀ from r²SCAN, without phonons or spin–orbit coupling, but for the values that name the coupling", "program": "dft", "known_error": "In our tests on 25 oxides such as SnO₂, CaO and LaAlO₃, G₀W₀ from r²SCAN missed 12 measured band gaps by 0.4 eV on average, either way, and lay 0.3 above 13 edges of absorption."}, "notes": ["For the gap with spin–orbit coupling, each band edge is moved as the coupling moves it in r²SCAN.", "Excitons absorb light below this gap: by some tens of meV in a covalent semiconductor, by up to several tenths of an eV in an oxide, and by 1 to 4 eV where molecular ions or separate groups, such as NO₂⁻ or VO₄³⁻, hold them.", "The DFT code gives the quasiparticle levels, and our own scripts extrapolate them in plane waves and k-points and interpolate them onto a denser mesh of k-points.", "Coordinates of k are in the reciprocal axes of the conventional cell."], "structure": {"cell": {"a": 5.579, "b": 15.279, "c": 7.324}, "sites": [["Ba", "4b", 0.25, 0.2088, 0], ["Mg", "4b", 0.25, 0.1175, 0.4856], ["Te", "4b", 0.25, 0.4221, 0.7383], ["Te", "4b", 0.25, 0.4263, 0.2553], ["O", "4a", 0, 0, 0.125], ["O", "4b", 0.25, 0.364, 0.4975], ["O", "4b", 0.25, 0.4857, 0.9641], ["O", "8c", 0.0057, 0.1439, 0.6879], ["O", "8c", 0.0061, 0.3444, 0.8089]], "relaxed_in": "r²SCAN", "starting_structure": "a measured one from the Crystallography Open Database"}, "values": {"band_gap_eV": 4.54, "gap_type": "indirect, but nearly direct", "valence_top_at": "Γ", "conduction_bottom_at": "zone-boundary point k = (0, 0.5, 0.5)", "least_direct_gap_eV": 4.57, "least_direct_gap_at": "near k = (0, 0, 0.41)", "numerical_error_eV": 0.07, "quasiparticle_weight_at_valence_top": 0.77, "quasiparticle_weight_at_conduction_bottom": 0.81, "gap_between_the_same_states_in_r²SCAN_eV": 2.76, "gap_between_the_same_states_with_bare_exchange_eV": 12.0, "band_gap_with_spin_orbit_eV": 4.55, "least_direct_gap_with_spin_orbit_eV": 4.57}, "ground_state": {"method": "r²SCAN", "program": "dft", "energy_above_hull_meV_per_atom": 0, "band_gap_eV": 2.75, "band_gap_with_spin_orbit_eV": 2.75, "magnetic_order": "none"}, "notes_on_the_results": {"notes": ["Other k-points, in another valley or along a flat band, lie so near an edge in energy that whether the gap is direct is too close to tell. Taken at face value, the valence band is 0.01 eV lower at a point near k = (0, 0, 0.32) than at Γ, and the conduction band is 0.02 eV higher at a point near k = (0, 0, 0.32) than at the zone-boundary point k = (0, 0.5, 0.5).", "On 27 k-points, with the screening and the empty bands cut off at 100 eV, G₀W₀'s gap is an unconverged 4.40 eV. Extrapolating the mesh, from 12 and 27 points, changes that by −0.01 eV. Extrapolating the basis, by runs with harder PAW files and cutoffs of up to 260 eV on a coarser mesh, and by a remainder that is fitted to higher cutoffs in small cells, changes it by +0.15 eV. The numerical error is about ±0.07 eV, mostly from the basis.", "Spin–orbit coupling changes r²SCAN's gap by under 0.02 eV."]}, "run_times": {"this_property": ["G₀W₀@r²SCAN quasiparticle energies with their ground state, 3 runs (22 atoms): from 21 s (4 k-points, 803 bands, 100 eV screening cutoff) to 92 s (12 k-points, 803 bands, 100 eV screening cutoff) on 4 vCPUs (AMD EPYC), summing to 2.8 min.", "G₀W₀@r²SCAN quasiparticle energies with their ground state, 2 runs (22 atoms): 21 s (4 k-points, 1,596 bands, 165 eV screening cutoff) and 29 s (3×3×3 k-mesh, 803 bands, 100 eV screening cutoff) on 16 vCPUs (AMD EPYC).", "G₀W₀@r²SCAN quasiparticle energies with their ground state (22 atoms, 4 k-points, 3,065 bands, 260 eV screening cutoff): 57 s on 60 vCPUs (Intel Xeon).", "r²SCAN single point with band energies, 2 runs (22 atoms, 36 k-points): 18 s (bands at 2 k-points) and 19 s (bands at 9 k-points) on 4 vCPUs (AMD EPYC).", "r²SCAN+SOC single point with band energies (22 atoms, 36 k-points, with a search for the band edges over many further k-points): 21 s on 16 vCPUs (AMD EPYC).", "Together these used 90 vCPU-minutes."]}}